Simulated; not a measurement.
{"molecule": "Te(OH)(OiPr)", "what": "The cross section and rate for the ionisation of hydroxo(isopropoxo)tellurium by electrons, with its polarisability, in the gas", "formula": "C3H8O2Te", "ligands": {"OH": "hydroxo", "OiPr": "isopropoxo"}, "about": "Each species is calculated as one molecule in vacuum, in its lowest form found. Molecules are chosen to fill series, and some have never been made.", "series": ["The ions of M(OH)(OiPr), in the gas", "The ions of Te(OiPr)X, in the gas", "The ions of Te(OH)X, in the gas", "The ions of Te(OH)₂₋ₙ(OiPr)ₙ, in the gas"], "method": {"structure": "The lowest form found of the neutral, a singlet, from starts that the learned potential OrbMol-v2 proposed. It was relaxed in ωB97X-D3(BJ), in PySCF.", "cross_section": "The binary-encounter-Bethe (BEB) model of Kim and Rudd (Phys. Rev. A 50, 3954), a formula with no fitted constant, on the binding and kinetic energies of Hartree–Fock orbitals from PySCF 2.15.1. Those are in def2-TZVP. The level with the largest share (93%) of the orbital that ωB97X-D3(BJ)'s ion lacks is moved to ωB97M-V's vertical ionisation energy, as is any that lies above that, and the others keep Hartree–Fock's energies, which are often too deep. The rates depend strongly on those levels, so they're rougher than the peak. It's the total over all the ions that a collision gives, but leaves out excitation followed by autoionisation. Orbitals of like energies are listed together. Atoms beyond Ne have that basis uncontracted, and SBKJC core potentials, after Huo and Kim (Chem. Phys. Lett. 319, 576). Ionisation from those cores is left out.", "on_G₀W₀'s_levels": "The same sum, on ωB97X-D3(BJ)'s orbitals in that basis, with their binding energies from PySCF's G₀W₀ (density-fitted, by analytic continuation), and with no level moved. Each estimates a band of the photoelectron spectrum, without spin–orbit coupling, though beyond about 20 eV a real band often breaks up into satellites. Levels that DFT puts deeper than 40 eV only keep DFT's energies, and are marked so. A level's make-up is Löwdin's, in the free atoms' orbitals.", "dipole_and_polarisability": "ωB97M-V without its VV10 term, in PySCF, with all electrons in x2c-TZVPPall and diffuse functions. The polarisability is the electronic part alone, from the dipole in small static fields."}, "checks_against_measurements": ["On 13 measured peak cross sections of main-group molecules (etchants, CO2 and halides of Si, Ga, Ge and Sn), BEB on Hartree–Fock's levels is off by a mean of 1.54 Å² (20.6%), and it misses the limits that were set beforehand (20% in values, 50% in their differences, and 85% of those with the right sign). Its mean signed error is -9.8%, and its largest is 3.71 Å². Its differences between related molecules are 38% off, and 10 of the 11 that are clearly not zero have the right sign. On those 13, BEB on G₀W₀'s levels is off by 22.7%, and misses the limits too. On 7 more (alcohols, oxides of nitrogen and C2H2), which are too few to judge, the two are off by 12.5% and 20.6%, or 16.1% and 19.5% with a rough value for SiMe4.", "The rates, and the cross sections away from the peak, aren't checked.", "On 240 measured photoelectron bands up to 20 eV, of 50 small closed-shell molecules with no metal (matched in order), G₀W₀ is off by a mean of 0.24 eV (1.6%) and at most 1.0 eV, which passes the limit of 3% that was set beforehand. On 58 measured first bands of closed shells, many with heavy atoms, G₀W₀ is off by a mean of 0.15 eV (1.3%) and at most 0.5 eV, which passes the limit of 3% that was set beforehand. Radicals' aren't checked.", "On 16 measured polarisabilities (of hydrides, halides, three metallocenes and OsO4), ωB97M-V is off by a mean of 0.31 Å³ (3.6%), which passes the limit of 6% that was set beforehand, as do its trends. It had no case like this one, so this counts as unchecked."], "vertical_ionisation_energy_eV": {"ωB97M-V": 8.29, "PBE0-D3(BJ)": 8.18, "r²SCAN-D4": 8.07, "B2GP-PLYP-D3(BJ)": 8.18, "CCSD(T)": 8.27}, "Hartree–Fock_orbitals_[binding_eV,kinetic_eV,electrons]": [[8.3, 17.8, 2, "moved to the ionisation energy"], [12.0, 48.2, 4], [13.2, 36.4, 2], [13.8, 35.6, 2], [14.1, 47.4, 2], [14.6, 37.2, 2], [14.7, 32.9, 2], [14.9, 42.2, 2], [16.4, 37.9, 4], [17.2, 35.8, 2], [18.4, 42.9, 2], [21.2, 35.2, 2], [22.5, 30.7, 2], [25.4, 35.1, 2], [28.3, 39.3, 2], [36.3, 68.7, 4], [305.8, 435.9, 6], [559.6, 794.5, 4]], "BEB_cross_section_Å²": {"10 eV": 0.503, "12 eV": 1.06, "15 eV": 2.36, "20 eV": 5.55, "30 eV": 10.4, "50 eV": 14.5, "70 eV": 15.4, "100 eV": 15.1, "200 eV": 12.1, "500 eV": 7.15, "1000 eV": 4.34}, "its_peak": {"eV": 76, "Å²": 15.5}, "BEB_rate_coefficient_for_Maxwellian_electrons_m³_per_s": {"kT = 2 eV": {"value": 6e-16, "with_the_methods'_highest_and_lowest_ionisation_energies": [6e-16, 6.8e-16]}, "kT = 3 eV": {"value": 3.8e-15, "with_the_methods'_highest_and_lowest_ionisation_energies": [3.8e-15, 4.1e-15]}, "kT = 5 eV": {"value": 2.2e-14, "with_the_methods'_highest_and_lowest_ionisation_energies": [2.2e-14, 2.3e-14]}, "kT = 10 eV": {"value": 1.1e-13, "with_the_methods'_highest_and_lowest_ionisation_energies": [1.1e-13, 1.1e-13]}}, "on_G₀W₀'s_levels": {"G₀W₀_levels_[binding_eV,kinetic_eV,electrons,make-up]": [[8.2, 20.2, 2, "88% Te 5p"], [10.6, 55.2, 2, "65% O 2p"], [10.9, 52.4, 2, "58% O 2p, 22% C 2p"], [12.2, 44.7, 2, "47% O 2p, 23% C 2p"], [12.7, 42.5, 2, "39% C 2p, 37% O 2p"], [12.9, 37.2, 2, "33% C 2p, 30% O 2p"], [13.5, 39.5, 2, "40% C 2p, 30% O 2p"], [13.5, 40.3, 2, "42% O 2p, 28% C 2p"], [13.8, 30.3, 2, "52% C 2p, 32% H 1s"], [15.0, 35.2, 2, "53% C 2p, 25% O 2p"], [15.2, 39.7, 2, "34% C 2p, 30% O 2p"], [15.8, 33.7, 2, "45% C 2p, 20% O 2p"], [16.8, 41.6, 2, "50% O 2p, 23% C 2p"], [19.1, 38.0, 2, "26% H 1s, 25% C 2p"], [20.3, 29.2, 2, "49% Te 5s, 29% O 2p"], [22.5, 36.0, 2, "47% C 2s, 32% H 1s"], [24.6, 40.2, 2, "52% C 2s, 20% H 1s"], [30.8, 68.2, 4, "68% O 2s"], [279.8, 435.5, 6, "99% C 1s", "DFT's"], [523.2, 793.9, 4, "100% O 1s", "DFT's"]], "BEB_cross_section_Å²": {"10 eV": 0.52, "12 eV": 1.25, "15 eV": 3.08, "20 eV": 6.9, "30 eV": 12.3, "50 eV": 16.7, "70 eV": 17.6, "100 eV": 17.1, "200 eV": 13.6, "500 eV": 7.96, "1000 eV": 4.82}, "its_peak": {"eV": 73, "Å²": 17.6}, "BEB_rate_coefficient_for_Maxwellian_electrons_m³_per_s": {"kT = 2 eV": 7.1e-16, "kT = 3 eV": 4.7e-15, "kT = 5 eV": 2.6e-14, "kT = 10 eV": 1.3e-13}, "agreement": "Its first level, at 8.18 eV, is 1% below ωB97M-V's vertical ionisation energy without its spin–orbit shift. Its peak is 14% above that on Hartree–Fock's levels, and its rate at kT = 3 eV is 22% above theirs."}, "in_ωB97M-V": {"dipole_moment_D": 0.49, "mean_polarisability_Å³": 13.0}, "atoms_in_ωB97X-D3(BJ)_Å": "Te 0.000 0.000 0.000; O -1.105 1.596 0.195; H -0.761 2.293 -0.377; C 2.646 0.097 3.222; C 1.253 0.211 2.621; C 0.423 1.320 3.255; O 1.430 0.461 1.211; H 3.215 -0.708 2.733; H 3.196 1.042 3.088; H 2.584 -0.121 4.300; H 0.722 -0.752 2.742; H -0.575 1.377 2.795; H 0.300 1.139 4.335; H 0.922 2.292 3.116", "run_times": ["ωB97X-D3(BJ) relaxations of a neutral species, with its vibrations, and its single points in four functionals and with spin–orbit coupling, and its ions at that structure, its Hartree–Fock orbitals and its dipole in small fields, in PySCF (14 atoms): 836 s on 8 vCPUs (AMD EPYC).", "ωB97X-D3(BJ) single points of a neutral and its cation, with the neutral's Hartree–Fock orbitals and G0W0 levels, in PySCF (14 atoms): 92 s on 4 vCPUs (AMD EPYC)."]}